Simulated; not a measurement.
{"formula": "Hf2CoRhBi2", "space_group": "Pm", "property": "band gap", "method": {"name": "HSE06, without phonons or spin–orbit coupling, but for the values that name the coupling", "program": "dft", "known_error": "In our tests on eight compounds of Cr, Fe, Co or Ni without moments, HSE06's gap was always wider than the measured one, by 0.5 to 2.3 eV, about as much as it lay above plain r²SCAN's."}, "notes": ["In our tests on eight semiconductors of Ru or Ir, HSE06's gaps were 0.3 eV wider than measured on average, and r²SCAN's were the nearer in six.", "The change that spin–orbit coupling makes to the gap is from HSE06 made self-consistent with it.", "Coordinates of k are in the reciprocal axes of the conventional cell.", "The remaining notes are on the crystal's structure and ground state.", "r²SCAN puts the magnetic metals Cr, Fe and Co too low in energy beside many of their compounds, so one that has been made can seem unstable, most of all where that element is among its competing phases."], "caution": "The crystal's structure or ground state is in some doubt; see the notes after the results.", "values": {"band_gap_eV": 0.95, "gap_type": "indirect", "valence_top_at": "Γ", "conduction_bottom_at": "zone-boundary point k = (0.5, 0.5, −0.5)", "least_direct_gap_eV": 1.07, "least_direct_gap_at": "Γ", "band_gap_with_spin_orbit_eV": 0.9, "least_direct_gap_with_spin_orbit_eV": 1.02}, "structure": {"cell": {"a": 7.685, "b": 4.428, "c": 14.708, "beta": 99.89}, "sites": [["Hf", "1a", 0, 0, 0], ["Hf", "1a", 0.2451, 0, 0.7515], ["Hf", "1a", 0.4939, 0, 0.502], ["Hf", "1a", 0.7467, 0, 0.2444], ["Hf", "1b", 0.0018, 0.5, 0.5026], ["Hf", "1b", 0.2457, 0.5, 0.2448], ["Hf", "1b", 0.4994, 0.5, 0.0019], ["Hf", "1b", 0.7544, 0.5, 0.7537], ["Co", "1a", 0.1856, 0, 0.5647], ["Co", "1a", 0.6864, 0, 0.0623], ["Co", "1a", 0.9392, 0, 0.815], ["Co", "1b", 0.186, 0.5, 0.0614], ["Rh", "1a", 0.4325, 0, 0.3091], ["Rh", "1b", 0.4361, 0.5, 0.8144], ["Rh", "1b", 0.686, 0.5, 0.5655], ["Rh", "1b", 0.9357, 0.5, 0.3093], ["Bi", "1a", 0.1235, 0, 0.3798], ["Bi", "1a", 0.3711, 0, 0.1188], ["Bi", "1a", 0.6333, 0, 0.8787], ["Bi", "1a", 0.882, 0, 0.6299], ["Bi", "1b", 0.1183, 0.5, 0.8779], ["Bi", "1b", 0.3651, 0.5, 0.6247], ["Bi", "1b", 0.6234, 0.5, 0.3753], ["Bi", "1b", 0.8723, 0.5, 0.1187]], "relaxed_in": "r²SCAN", "starting_structure": "a calculated one from the Open Quantum Materials Database"}, "ground_state": {"method": "r²SCAN", "program": "dft", "energy_above_hull_meV_per_atom": 10, "band_gap_eV": 0.81, "band_gap_with_spin_orbit_eV": 0.77, "magnetic_order": "none"}, "notes_on_the_results": {"notes": ["The coupling changes the ground state's gap by at most a third, and on average narrows its direct gaps by under a third of the least one, so the bands are taken not to be inverted by it.", "The remaining notes are on the crystal's structure and ground state.", "The ground state's band edges weren't searched for again with spin–orbit coupling, so its gap with that may be too wide."]}, "run_times": {"this_property": ["HSE06 single point with band energies, 2 runs (24 atoms): 2.1 min (30 k-points, bands at 5 k-points) and 2.6 min (32 k-points, bands at 3 k-points) on 32 vCPUs (Intel Xeon).", "HSE06 single point with band energies (24 atoms, 8 k-points, bands at 3 k-points): 79 s on 16 vCPUs (Intel Xeon).", "HSE06+SOC single point with band energies (24 atoms, 30 k-points, bands at 1 k-point): 19 min on 32 vCPUs (Intel Xeon).", "Together these used 13 vCPU-hours."]}}